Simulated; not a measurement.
{"formula": "LiTl2Cr3F12", "space_group": "C2", "property": "band gap", "method": {"name": "HSE06, without phonons or spin–orbit coupling, but for the values that name the coupling", "program": "dft", "known_error": "In our tests on 44 magnetic insulators of 3d metals, HSE06 missed the measured gap, mostly an edge of absorption, by 0.7 eV on average, and was usually too wide."}, "notes": ["Whether the gap is direct is judged in the zone of the magnetic cell, which is twice as large as the crystal's primitive cell and folds its bands.", "Excitations within a partly filled d shell can absorb light far below this gap.", "That is with the moments along c, and is only an estimate, since a magnet's band edges may be other states in the two methods.", "The remaining notes are on the crystal's structure and ground state.", "r²SCAN+U can choose the wrong magnetic order, or give one to a crystal that really has none."], "structure": {"cell": {"a": 12.424, "b": 7.226, "c": 7.331, "beta": 125.69}, "sites": [["Li", "2a", 0, 0, 0], ["Tl", "4c", 0.1407, 0.4165, 0.3634], ["Cr", "2b", 0, 0.0141, 0.5], ["Cr", "4c", 0.2488, 0.7643, 0.0016], ["F", "4c", 0.0799, 0.0244, 0.3473], ["F", "4c", 0.119, 0.2109, 0.6855], ["F", "4c", 0.1232, 0.8243, 0.6892], ["F", "4c", 0.1268, 0.2121, 0.0614], ["F", "4c", 0.1328, 0.8161, 0.0761], ["F", "4c", 0.184, 0.514, 0.9359]], "relaxed_in": "r²SCAN+U (U = 1 eV on Cr)", "starting_structure": "a calculated one from the Alexandria database"}, "values": {"band_gap_eV": 4.94, "gap_type": "indirect, but nearly direct", "least_direct_gap_eV": 4.96, "band_gap_with_spin_orbit_eV": 4.94, "sizes_of_the_largest_moments_within_atomic_spheres_μB": {"Cr": 2.4}}, "ground_state": {"method": "r²SCAN+U", "program": "dft", "energy_above_hull_meV_per_atom": 13, "band_gap_eV": 3.27, "band_gap_with_spin_orbit_eV": 3.27, "magnetic_order": "antiferromagnetic"}, "notes_on_the_results": {"notes": ["Spin–orbit coupling doesn't change the gap in r²SCAN+U on this structure, and so is taken not to change HSE06's.", "The remaining notes are on the crystal's structure and ground state.", "The crystal's relaxation began in space group R-3m with 18 atoms in the primitive cell, and didn't keep that symmetry."]}, "run_times": {"this_property": ["HSE06 single point with band energies (36 atoms, 12 k-points, bands at 7 k-points, spin-polarised): 2.2 min on 16 vCPUs (Intel Xeon)."]}}